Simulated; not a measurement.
{"series": "Core levels after adsorption of Hf(NEtMe)4 on amorphous SiO₂", "what_changes": "how the surface is ended", "about": "These values are gathered from the members' own records, and the series may have further members that aren't given here. A pair of members is compared in the methods that have both. The methods disagree on it if two put it in opposite orders, each by more than any stated margin, and it's otherwise too close to tell if one is within that margin. Signs are counted likewise. A percentage is null where the mean size is within the margin. Agreement between methods doesn't show that they're right.", "quantities": [{"quantity": "Hf 4f7/2 binding energy from the clean face's vacuum level, in eV", "methods_and_checks": ["Plane-wave PAW DFT in VASP 6.6.1, as the difference of total energies with and without a core hole, corrected on a surface for the hole's periodic images. Each functional takes the same structure, which r²SCAN+rVV10 in our DFT code relaxed, mostly from a learned potential's proposal. Each element's binding energies are tied to one measured line, so the functionals' agreement on their size shows little, and it's their changes between members that test them. The runs have a frozen core, and on our test molecules r²SCAN's 2p shifts of Al, Si, P and S were on average 6 to 7% larger than all-electron PySCF's, by up to 0.6 eV, and some metals' were off by as large a share or more. A small shift whose initial- and final-state parts nearly cancel can be off by a larger one. A member with unlike atoms of an element gives the sort that its note names. Unless the quantity names an element, that atom can be of another element from one member to the next, as the one that binds comes first. Outside metals each face has its own zero, its vacuum level, so a change of binding energy between faces includes that of their potentials, and spectra wouldn't show it as it stands. Members can differ in their site and coverage, and their own records have the known errors."], "members": [{"member": "amorphous SiO₂ with 4.1 Si–CH₃ per nm²", "note": "4f7/2 of Hf in Hf(NEtMe)4 (which has no bond to the surface), bonded to 4 N; its sort is unchecked against measurements", "r²SCAN": 19.5, "HSE06": 19.49, "PBEsol": 19.19}, {"member": "amorphous SiO₂ with 4.1 F per nm²", "note": "4f7/2 of Hf in Hf(NEtMe)4, bonded to 4 N, and to O of the surface; its sort is unchecked against measurements", "r²SCAN": 21.23, "HSE06": 21.25, "PBEsol": 20.9}, {"member": "amorphous SiO₂ with 4.1 OH per nm²", "note": "4f7/2 of Hf in Hf(NEtMe)4, bonded to 4 N, and to O of the surface; its sort is unchecked against measurements", "r²SCAN": 20.81, "HSE06": 20.82, "PBEsol": 20.47}, {"member": "dried amorphous SiO₂, with strained, exposed Si and 1.4 free OH per nm²", "note": "4f7/2 of Hf in Hf(NEtMe)4, bonded to 4 N, and to O of the surface; its sort is unchecked against measurements", "r²SCAN": 22.09, "HSE06": 22.12, "PBEsol": 21.75}], "agreement": {"margin": 0.1, "all methods": {"on_each_member's_sign": {"agree": 4, "disagree": 0}, "on_each_pair's_order": {"agree": 6, "disagree": 0}}, "HSE06 against r²SCAN": {"on_each_member's_sign": {"agree": 4, "disagree": 0}, "on_each_pair's_order": {"agree": 6, "disagree": 0}, "mean_difference": 0.0125, "mean_absolute_difference_as_percent_of_the_mean_size": 0.1, "mean_absolute_difference_in_changes_between_members_as_percent_of_their_mean_size": 1.6}, "PBEsol against r²SCAN": {"on_each_member's_sign": {"agree": 4, "disagree": 0}, "on_each_pair's_order": {"agree": 6, "disagree": 0}, "mean_difference": -0.33, "mean_absolute_difference_as_percent_of_the_mean_size": 1.6, "mean_absolute_difference_in_changes_between_members_as_percent_of_their_mean_size": 1.2}}}, {"quantity": "shift from free Hf(NEtMe)4's Hf bonded to 4 N, in eV", "methods_and_checks": ["Plane-wave PAW DFT in VASP 6.6.1, as the difference of total energies with and without a core hole, corrected on a surface for the hole's periodic images. Each functional takes the same structure, which r²SCAN+rVV10 in our DFT code relaxed, mostly from a learned potential's proposal. Each element's binding energies are tied to one measured line, so the functionals' agreement on their size shows little, and it's their changes between members that test them. The runs have a frozen core, and on our test molecules r²SCAN's 2p shifts of Al, Si, P and S were on average 6 to 7% larger than all-electron PySCF's, by up to 0.6 eV, and some metals' were off by as large a share or more. A small shift whose initial- and final-state parts nearly cancel can be off by a larger one. A member with unlike atoms of an element gives the sort that its note names. Unless the quantity names an element, that atom can be of another element from one member to the next, as the one that binds comes first. Outside metals each face has its own zero, its vacuum level, so a change of binding energy between faces includes that of their potentials, and spectra wouldn't show it as it stands. Members can differ in their site and coverage, and their own records have the known errors."], "members": [{"member": "amorphous SiO₂ with 4.1 Si–CH₃ per nm²", "note": "4f7/2 of Hf in Hf(NEtMe)4 (which has no bond to the surface), bonded to 4 N; counted from free Hf(NEtMe)4's Hf bonded to 4 N; its sort is unchecked against measurements", "r²SCAN": -0.64, "HSE06": -0.64, "PBEsol": -0.67}, {"member": "amorphous SiO₂ with 4.1 F per nm²", "note": "4f7/2 of Hf in Hf(NEtMe)4, bonded to 4 N, and to O of the surface; counted from free Hf(NEtMe)4's Hf bonded to 4 N; its sort is unchecked against measurements", "r²SCAN": 1.09, "HSE06": 1.12, "PBEsol": 1.04}, {"member": "amorphous SiO₂ with 4.1 OH per nm²", "note": "4f7/2 of Hf in Hf(NEtMe)4, bonded to 4 N, and to O of the surface; counted from free Hf(NEtMe)4's Hf bonded to 4 N; its sort is unchecked against measurements", "r²SCAN": 0.67, "HSE06": 0.7, "PBEsol": 0.61}, {"member": "dried amorphous SiO₂, with strained, exposed Si and 1.4 free OH per nm²", "note": "4f7/2 of Hf in Hf(NEtMe)4, bonded to 4 N, and to O of the surface; counted from free Hf(NEtMe)4's Hf bonded to 4 N; its sort is unchecked against measurements", "r²SCAN": 1.96, "HSE06": 2.0, "PBEsol": 1.89}], "agreement": {"margin": 0.1, "all methods": {"on_each_member's_sign": {"agree": 4, "disagree": 0}, "on_each_pair's_order": {"agree": 6, "disagree": 0}}, "HSE06 against r²SCAN": {"on_each_member's_sign": {"agree": 4, "disagree": 0}, "on_each_pair's_order": {"agree": 6, "disagree": 0}, "mean_difference": 0.025, "mean_absolute_difference_as_percent_of_the_mean_size": 2.3, "mean_absolute_difference_in_changes_between_members_as_percent_of_their_mean_size": 1.5}, "PBEsol against r²SCAN": {"on_each_member's_sign": {"agree": 4, "disagree": 0}, "on_each_pair's_order": {"agree": 6, "disagree": 0}, "mean_difference": -0.0525, "mean_absolute_difference_as_percent_of_the_mean_size": 4.8, "mean_absolute_difference_in_changes_between_members_as_percent_of_their_mean_size": 1.6}}}, {"quantity": "N 1s binding energy from the clean face's vacuum level, in eV", "methods_and_checks": ["Plane-wave PAW DFT in VASP 6.6.1, as the difference of total energies with and without a core hole, corrected on a surface for the hole's periodic images. Each functional takes the same structure, which r²SCAN+rVV10 in our DFT code relaxed, mostly from a learned potential's proposal. Each element's binding energies are tied to one measured line, so the functionals' agreement on their size shows little, and it's their changes between members that test them. The runs have a frozen core, and on our test molecules r²SCAN's 2p shifts of Al, Si, P and S were on average 6 to 7% larger than all-electron PySCF's, by up to 0.6 eV, and some metals' were off by as large a share or more. A small shift whose initial- and final-state parts nearly cancel can be off by a larger one. A member with unlike atoms of an element gives the sort that its note names. Unless the quantity names an element, that atom can be of another element from one member to the next, as the one that binds comes first. Outside metals each face has its own zero, its vacuum level, so a change of binding energy between faces includes that of their potentials, and spectra wouldn't show it as it stands. Members can differ in their site and coverage, and their own records have the known errors."], "members": [{"member": "amorphous SiO₂ with 4.1 Si–CH₃ per nm²", "note": "1s of N in Hf(NEtMe)4 (which has no bond to the surface), bonded to 2 C and Hf; its sort is unchecked against measurements", "r²SCAN": 402.09, "HSE06": 402.13, "PBEsol": 402.23}, {"member": "amorphous SiO₂ with 4.1 F per nm²", "note": "1s of N in Hf(NEtMe)4, bonded to 2 C and Hf, and to Si of the surface; its sort is unchecked against measurements", "r²SCAN": 404.76, "HSE06": 404.89, "PBEsol": 404.88}, {"member": "amorphous SiO₂ with 4.1 OH per nm²", "note": "1s of N in Hf(NEtMe)4, bonded to 2 C and Hf, and to Si of the surface; its sort is unchecked against measurements", "r²SCAN": 404.45, "HSE06": 404.56, "PBEsol": 404.58}, {"member": "dried amorphous SiO₂, with strained, exposed Si and 1.4 free OH per nm²", "note": "1s of N in Hf(NEtMe)4, bonded to 2 C and Hf, and to Si of the surface; its sort is unchecked against measurements", "r²SCAN": 404.86, "HSE06": 404.97, "PBEsol": 405.0}], "agreement": {"margin": 0.1, "all methods": {"on_each_member's_sign": {"agree": 4, "disagree": 0}, "on_each_pair's_order": {"agree": 5, "disagree": 0, "too_close_to_tell": 1}}, "HSE06 against r²SCAN": {"on_each_member's_sign": {"agree": 4, "disagree": 0}, "on_each_pair's_order": {"agree": 5, "disagree": 0, "too_close_to_tell": 1}, "mean_difference": 0.0975, "mean_absolute_difference_as_percent_of_the_mean_size": 0.0, "mean_absolute_difference_in_changes_between_members_as_percent_of_their_mean_size": 3.1}, "PBEsol against r²SCAN": {"on_each_member's_sign": {"agree": 4, "disagree": 0}, "on_each_pair's_order": {"agree": 5, "disagree": 0, "too_close_to_tell": 1}, "mean_difference": 0.133, "mean_absolute_difference_as_percent_of_the_mean_size": 0.0, "mean_absolute_difference_in_changes_between_members_as_percent_of_their_mean_size": 0.8}}}, {"quantity": "shift from free Hf(NEtMe)4's N bonded to 2 C and Hf, in eV", "methods_and_checks": ["Plane-wave PAW DFT in VASP 6.6.1, as the difference of total energies with and without a core hole, corrected on a surface for the hole's periodic images. Each functional takes the same structure, which r²SCAN+rVV10 in our DFT code relaxed, mostly from a learned potential's proposal. Each element's binding energies are tied to one measured line, so the functionals' agreement on their size shows little, and it's their changes between members that test them. The runs have a frozen core, and on our test molecules r²SCAN's 2p shifts of Al, Si, P and S were on average 6 to 7% larger than all-electron PySCF's, by up to 0.6 eV, and some metals' were off by as large a share or more. A small shift whose initial- and final-state parts nearly cancel can be off by a larger one. A member with unlike atoms of an element gives the sort that its note names. Unless the quantity names an element, that atom can be of another element from one member to the next, as the one that binds comes first. Outside metals each face has its own zero, its vacuum level, so a change of binding energy between faces includes that of their potentials, and spectra wouldn't show it as it stands. Members can differ in their site and coverage, and their own records have the known errors."], "members": [{"member": "amorphous SiO₂ with 4.1 Si–CH₃ per nm²", "note": "1s of N in Hf(NEtMe)4 (which has no bond to the surface), bonded to 2 C and Hf; counted from free Hf(NEtMe)4's N bonded to 2 C and Hf; its sort is unchecked against measurements", "r²SCAN": -0.66, "HSE06": -0.68, "PBEsol": -0.7}, {"member": "amorphous SiO₂ with 4.1 F per nm²", "note": "1s of N in Hf(NEtMe)4, bonded to 2 C and Hf, and to Si of the surface; counted from free Hf(NEtMe)4's N bonded to 2 C and Hf; its sort is unchecked against measurements", "r²SCAN": 1.98, "HSE06": 2.05, "PBEsol": 1.92}, {"member": "amorphous SiO₂ with 4.1 OH per nm²", "note": "1s of N in Hf(NEtMe)4, bonded to 2 C and Hf, and to Si of the surface; counted from free Hf(NEtMe)4's N bonded to 2 C and Hf; its sort is unchecked against measurements", "r²SCAN": 1.68, "HSE06": 1.72, "PBEsol": 1.62}, {"member": "dried amorphous SiO₂, with strained, exposed Si and 1.4 free OH per nm²", "note": "1s of N in Hf(NEtMe)4, bonded to 2 C and Hf, and to Si of the surface; counted from free Hf(NEtMe)4's N bonded to 2 C and Hf; its sort is unchecked against measurements", "r²SCAN": 2.12, "HSE06": 2.17, "PBEsol": 2.07}], "agreement": {"margin": 0.1, "all methods": {"on_each_member's_sign": {"agree": 4, "disagree": 0}, "on_each_pair's_order": {"agree": 6, "disagree": 0}}, "HSE06 against r²SCAN": {"on_each_member's_sign": {"agree": 4, "disagree": 0}, "on_each_pair's_order": {"agree": 6, "disagree": 0}, "mean_difference": 0.035, "mean_absolute_difference_as_percent_of_the_mean_size": 2.8, "mean_absolute_difference_in_changes_between_members_as_percent_of_their_mean_size": 3.2}, "PBEsol against r²SCAN": {"on_each_member's_sign": {"agree": 4, "disagree": 0}, "on_each_pair's_order": {"agree": 6, "disagree": 0}, "mean_difference": -0.0525, "mean_absolute_difference_as_percent_of_the_mean_size": 3.3, "mean_absolute_difference_in_changes_between_members_as_percent_of_their_mean_size": 0.8}}}, {"quantity": "C 1s binding energy from the clean face's vacuum level, in eV", "methods_and_checks": ["Plane-wave PAW DFT in VASP 6.6.1, as the difference of total energies with and without a core hole, corrected on a surface for the hole's periodic images. Each functional takes the same structure, which r²SCAN+rVV10 in our DFT code relaxed, mostly from a learned potential's proposal. Each element's binding energies are tied to one measured line, so the functionals' agreement on their size shows little, and it's their changes between members that test them. The runs have a frozen core, and on our test molecules r²SCAN's 2p shifts of Al, Si, P and S were on average 6 to 7% larger than all-electron PySCF's, by up to 0.6 eV, and some metals' were off by as large a share or more. A small shift whose initial- and final-state parts nearly cancel can be off by a larger one. A member with unlike atoms of an element gives the sort that its note names. Unless the quantity names an element, that atom can be of another element from one member to the next, as the one that binds comes first. Outside metals each face has its own zero, its vacuum level, so a change of binding energy between faces includes that of their potentials, and spectra wouldn't show it as it stands. Members can differ in their site and coverage, and their own records have the known errors."], "members": [{"member": "amorphous SiO₂ with 4.1 Si–CH₃ per nm²", "note": "1s of C in Hf(NEtMe)4 (which has no bond to the surface), bonded to 2 H, N and C; its sort is unchecked against measurements", "r²SCAN": 290.08, "HSE06": 290.12, "PBEsol": 290.05}, {"member": "amorphous SiO₂ with 4.1 F per nm²", "note": "1s of C in Hf(NEtMe)4, bonded to 3 H and N; the mean of 3 at 291.31 and 1 at 291.53 in r²SCAN; its sort is unchecked against measurements", "r²SCAN": 291.36, "HSE06": 291.41, "PBEsol": 291.31}, {"member": "amorphous SiO₂ with 4.1 OH per nm²", "note": "1s of C in Hf(NEtMe)4, bonded to 3 H and N; its sort is unchecked against measurements", "r²SCAN": 290.85, "HSE06": 290.88, "PBEsol": 290.81}, {"member": "dried amorphous SiO₂, with strained, exposed Si and 1.4 free OH per nm²", "note": "1s of C in Hf(NEtMe)4, bonded to 3 H and N; its sort is unchecked against measurements", "r²SCAN": 291.6, "HSE06": 291.65, "PBEsol": 291.54}]}, {"quantity": "shift from free Hf(NEtMe)4's C bonded to 2 H, N and C, in eV", "methods_and_checks": ["Plane-wave PAW DFT in VASP 6.6.1, as the difference of total energies with and without a core hole, corrected on a surface for the hole's periodic images. Each functional takes the same structure, which r²SCAN+rVV10 in our DFT code relaxed, mostly from a learned potential's proposal. Each element's binding energies are tied to one measured line, so the functionals' agreement on their size shows little, and it's their changes between members that test them. The runs have a frozen core, and on our test molecules r²SCAN's 2p shifts of Al, Si, P and S were on average 6 to 7% larger than all-electron PySCF's, by up to 0.6 eV, and some metals' were off by as large a share or more. A small shift whose initial- and final-state parts nearly cancel can be off by a larger one. A member with unlike atoms of an element gives the sort that its note names. Unless the quantity names an element, that atom can be of another element from one member to the next, as the one that binds comes first. Outside metals each face has its own zero, its vacuum level, so a change of binding energy between faces includes that of their potentials, and spectra wouldn't show it as it stands. Members can differ in their site and coverage, and their own records have the known errors."], "members": [{"member": "amorphous SiO₂ with 4.1 Si–CH₃ per nm²", "note": "1s of C in Hf(NEtMe)4 (which has no bond to the surface), bonded to 2 H, N and C; counted from free Hf(NEtMe)4's C bonded to 2 H, N and C; its sort is unchecked against measurements", "r²SCAN": -0.74, "HSE06": -0.74, "PBEsol": -0.78}, {"member": "amorphous SiO₂ with 4.1 F per nm²", "note": "1s of C in Hf(NEtMe)4, bonded to 2 H, N and C; counted from free Hf(NEtMe)4's C bonded to 2 H, N and C; its sort is unchecked against measurements", "r²SCAN": 0.49, "HSE06": 0.49, "PBEsol": 0.47}, {"member": "amorphous SiO₂ with 4.1 OH per nm²", "note": "1s of C in Hf(NEtMe)4, bonded to 2 H, N and C; the mean of 3 at 0.07 and 1 at 0.64 in r²SCAN; counted from free Hf(NEtMe)4's C bonded to 2 H, N and C; its sort is unchecked against measurements", "r²SCAN": 0.21, "HSE06": 0.22, "PBEsol": 0.16}, {"member": "dried amorphous SiO₂, with strained, exposed Si and 1.4 free OH per nm²", "note": "1s of C in Hf(NEtMe)4, bonded to 2 H, N and C; the mean of 3 at 0.92 and 1 at 1.34 in r²SCAN; counted from free Hf(NEtMe)4's C bonded to 2 H, N and C; its sort is unchecked against measurements", "r²SCAN": 1.02, "HSE06": 1.04, "PBEsol": 0.99}], "agreement": {"margin": 0.1, "all methods": {"on_each_member's_sign": {"agree": 4, "disagree": 0}, "on_each_pair's_order": {"agree": 6, "disagree": 0}}, "HSE06 against r²SCAN": {"on_each_member's_sign": {"agree": 4, "disagree": 0}, "on_each_pair's_order": {"agree": 6, "disagree": 0}, "mean_difference": 0.0075, "mean_absolute_difference_as_percent_of_the_mean_size": 1.2, "mean_absolute_difference_in_changes_between_members_as_percent_of_their_mean_size": 1.3}, "PBEsol against r²SCAN": {"on_each_member's_sign": {"agree": 4, "disagree": 0}, "on_each_pair's_order": {"agree": 6, "disagree": 0}, "mean_difference": -0.035, "mean_absolute_difference_as_percent_of_the_mean_size": 5.7, "mean_absolute_difference_in_changes_between_members_as_percent_of_their_mean_size": 1.8}}}, {"quantity": "shift from free Hf(NEtMe)4's C bonded to 3 H and N, in eV", "methods_and_checks": ["Plane-wave PAW DFT in VASP 6.6.1, as the difference of total energies with and without a core hole, corrected on a surface for the hole's periodic images. Each functional takes the same structure, which r²SCAN+rVV10 in our DFT code relaxed, mostly from a learned potential's proposal. Each element's binding energies are tied to one measured line, so the functionals' agreement on their size shows little, and it's their changes between members that test them. The runs have a frozen core, and on our test molecules r²SCAN's 2p shifts of Al, Si, P and S were on average 6 to 7% larger than all-electron PySCF's, by up to 0.6 eV, and some metals' were off by as large a share or more. A small shift whose initial- and final-state parts nearly cancel can be off by a larger one. A member with unlike atoms of an element gives the sort that its note names. Unless the quantity names an element, that atom can be of another element from one member to the next, as the one that binds comes first. Outside metals each face has its own zero, its vacuum level, so a change of binding energy between faces includes that of their potentials, and spectra wouldn't show it as it stands. Members can differ in their site and coverage, and their own records have the known errors."], "members": [{"member": "amorphous SiO₂ with 4.1 Si–CH₃ per nm²", "note": "1s of C in Hf(NEtMe)4 (which has no bond to the surface), bonded to 3 H and N; counted from free Hf(NEtMe)4's C bonded to 3 H and N (the mean of 4 such atoms, at 290.79 eV in r²SCAN, which lie from 290.73 to 290.92); its sort is unchecked against measurements", "r²SCAN": -0.69, "HSE06": -0.7, "PBEsol": -0.73}, {"member": "amorphous SiO₂ with 4.1 F per nm²", "note": "1s of C in Hf(NEtMe)4, bonded to 3 H and N; the mean of 3 at 0.52 and 1 at 0.75 in r²SCAN; counted from free Hf(NEtMe)4's C bonded to 3 H and N (the mean of 4 such atoms, at 290.79 eV in r²SCAN, which lie from 290.73 to 290.92); its sort is unchecked against measurements", "r²SCAN": 0.58, "HSE06": 0.6, "PBEsol": 0.55}, {"member": "amorphous SiO₂ with 4.1 OH per nm²", "note": "1s of C in Hf(NEtMe)4, bonded to 3 H and N; counted from free Hf(NEtMe)4's C bonded to 3 H and N (the mean of 4 such atoms, at 290.79 eV in r²SCAN, which lie from 290.73 to 290.92); its sort is unchecked against measurements", "r²SCAN": 0.07, "HSE06": 0.07, "PBEsol": 0.05}, {"member": "dried amorphous SiO₂, with strained, exposed Si and 1.4 free OH per nm²", "note": "1s of C in Hf(NEtMe)4, bonded to 3 H and N; counted from free Hf(NEtMe)4's C bonded to 3 H and N (the mean of 4 such atoms, at 290.79 eV in r²SCAN, which lie from 290.73 to 290.92); its sort is unchecked against measurements", "r²SCAN": 0.82, "HSE06": 0.83, "PBEsol": 0.78}], "agreement": {"margin": 0.1, "all methods": {"on_each_member's_sign": {"agree": 3, "disagree": 0, "too_close_to_tell": 1}, "on_each_pair's_order": {"agree": 6, "disagree": 0}}, "HSE06 against r²SCAN": {"on_each_member's_sign": {"agree": 3, "disagree": 0, "too_close_to_tell": 1}, "on_each_pair's_order": {"agree": 6, "disagree": 0}, "mean_difference": 0.005, "mean_absolute_difference_as_percent_of_the_mean_size": 1.9, "mean_absolute_difference_in_changes_between_members_as_percent_of_their_mean_size": 2.0}, "PBEsol against r²SCAN": {"on_each_member's_sign": {"agree": 3, "disagree": 0, "too_close_to_tell": 1}, "on_each_pair's_order": {"agree": 6, "disagree": 0}, "mean_difference": -0.0325, "mean_absolute_difference_as_percent_of_the_mean_size": 6.0, "mean_absolute_difference_in_changes_between_members_as_percent_of_their_mean_size": 1.4}}}, {"quantity": "shift from free Hf(NEtMe)4's C bonded to 3 H and C, in eV", "methods_and_checks": ["Plane-wave PAW DFT in VASP 6.6.1, as the difference of total energies with and without a core hole, corrected on a surface for the hole's periodic images. Each functional takes the same structure, which r²SCAN+rVV10 in our DFT code relaxed, mostly from a learned potential's proposal. Each element's binding energies are tied to one measured line, so the functionals' agreement on their size shows little, and it's their changes between members that test them. The runs have a frozen core, and on our test molecules r²SCAN's 2p shifts of Al, Si, P and S were on average 6 to 7% larger than all-electron PySCF's, by up to 0.6 eV, and some metals' were off by as large a share or more. A small shift whose initial- and final-state parts nearly cancel can be off by a larger one. A member with unlike atoms of an element gives the sort that its note names. Unless the quantity names an element, that atom can be of another element from one member to the next, as the one that binds comes first. Outside metals each face has its own zero, its vacuum level, so a change of binding energy between faces includes that of their potentials, and spectra wouldn't show it as it stands. Members can differ in their site and coverage, and their own records have the known errors."], "members": [{"member": "amorphous SiO₂ with 4.1 Si–CH₃ per nm²", "note": "1s of C in Hf(NEtMe)4 (which has no bond to the surface), bonded to 3 H and C; counted from free Hf(NEtMe)4's C bonded to 3 H and C; its sort is unchecked against measurements", "r²SCAN": -0.83, "HSE06": -0.82, "PBEsol": -0.85}, {"member": "amorphous SiO₂ with 4.1 F per nm²", "note": "1s of C in Hf(NEtMe)4, bonded to 3 H and C; counted from free Hf(NEtMe)4's C bonded to 3 H and C; its sort is unchecked against measurements", "r²SCAN": 0.46, "HSE06": 0.47, "PBEsol": 0.45}, {"member": "amorphous SiO₂ with 4.1 OH per nm²", "note": "1s of C in Hf(NEtMe)4, bonded to 3 H and C; the mean of 2 at -0.31 and 2 at 0.28 in r²SCAN; counted from free Hf(NEtMe)4's C bonded to 3 H and C; its sort is unchecked against measurements", "r²SCAN": -0.01, "HSE06": 0.0, "PBEsol": -0.04}, {"member": "dried amorphous SiO₂, with strained, exposed Si and 1.4 free OH per nm²", "note": "1s of C in Hf(NEtMe)4, bonded to 3 H and C; counted from free Hf(NEtMe)4's C bonded to 3 H and C; its sort is unchecked against measurements", "r²SCAN": 0.87, "HSE06": 0.89, "PBEsol": 0.86}], "agreement": {"margin": 0.1, "all methods": {"on_each_member's_sign": {"agree": 3, "disagree": 0, "too_close_to_tell": 1}, "on_each_pair's_order": {"agree": 6, "disagree": 0}}, "HSE06 against r²SCAN": {"on_each_member's_sign": {"agree": 3, "disagree": 0, "too_close_to_tell": 1}, "on_each_pair's_order": {"agree": 6, "disagree": 0}, "mean_difference": 0.0125, "mean_absolute_difference_as_percent_of_the_mean_size": 2.3, "mean_absolute_difference_in_changes_between_members_as_percent_of_their_mean_size": 0.5}, "PBEsol against r²SCAN": {"on_each_member's_sign": {"agree": 3, "disagree": 0, "too_close_to_tell": 1}, "on_each_pair's_order": {"agree": 6, "disagree": 0}, "mean_difference": -0.0175, "mean_absolute_difference_as_percent_of_the_mean_size": 3.2, "mean_absolute_difference_in_changes_between_members_as_percent_of_their_mean_size": 1.3}}}, {"quantity": "shift from the substrate's own line, of a surface atom that the species has changed, in eV", "methods_and_checks": ["Plane-wave PAW DFT in VASP 6.6.1, as the difference of total energies with and without a core hole, corrected on a surface for the hole's periodic images. Each functional takes the same structure, which r²SCAN+rVV10 in our DFT code relaxed, mostly from a learned potential's proposal. Each element's binding energies are tied to one measured line, so the functionals' agreement on their size shows little, and it's their changes between members that test them. The runs have a frozen core, and on our test molecules r²SCAN's 2p shifts of Al, Si, P and S were on average 6 to 7% larger than all-electron PySCF's, by up to 0.6 eV, and some metals' were off by as large a share or more. A small shift whose initial- and final-state parts nearly cancel can be off by a larger one. A member with unlike atoms of an element gives the sort that its note names. Unless the quantity names an element, that atom can be of another element from one member to the next, as the one that binds comes first. Outside metals each face has its own zero, its vacuum level, so a change of binding energy between faces includes that of their potentials, and spectra wouldn't show it as it stands. Members can differ in their site and coverage, and their own records have the known errors."], "members": [{"member": "amorphous SiO₂ with 4.1 F per nm²", "note": "2p3/2 of surface Si bonded to 4 O, and to N of the species; its sort is unchecked against measurements", "r²SCAN": -0.46, "HSE06": -0.44, "PBEsol": -0.48}, {"member": "amorphous SiO₂ with 4.1 OH per nm²", "note": "2p3/2 of surface Si bonded to 4 O, and to N of the species; its sort is unchecked against measurements", "r²SCAN": -0.31, "HSE06": -0.29, "PBEsol": -0.32}, {"member": "dried amorphous SiO₂, with strained, exposed Si and 1.4 free OH per nm²", "note": "2p3/2 of surface Si bonded to 4 O, and to N of the species; the mean of 1 at -0.36 and 1 at 0.13 in r²SCAN; its sort is unchecked against measurements", "r²SCAN": -0.12, "HSE06": -0.07, "PBEsol": -0.12}], "agreement": {"margin": 0.1, "all methods": {"on_each_member's_sign": {"agree": 2, "disagree": 0, "too_close_to_tell": 1}, "on_each_pair's_order": {"agree": 3, "disagree": 0}}, "HSE06 against r²SCAN": {"on_each_member's_sign": {"agree": 2, "disagree": 0, "too_close_to_tell": 1}, "on_each_pair's_order": {"agree": 3, "disagree": 0}, "mean_difference": 0.03, "mean_absolute_difference_as_percent_of_the_mean_size": 10.1, "mean_absolute_difference_in_changes_between_members_as_percent_of_their_mean_size": 8.8}, "PBEsol against r²SCAN": {"on_each_member's_sign": {"agree": 3, "disagree": 0}, "on_each_pair's_order": {"agree": 3, "disagree": 0}, "mean_difference": -0.01, "mean_absolute_difference_as_percent_of_the_mean_size": 3.4, "mean_absolute_difference_in_changes_between_members_as_percent_of_their_mean_size": 5.9}}}]}